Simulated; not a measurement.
{"formula": "Ac2Br5", "space_group": "P2_1/m", "property": "electric field gradients and quadrupole couplings", "method": {"name": "r²SCAN+rVV10", "program": "dft", "known_error": "In our tests on 74 crystals, none a known magnet or with a U, 83 quadrupole couplings lay typically 10% from the measured ones, but small ones can be far off, and in four salts with nearly degenerate d orbitals Fe's Mössbauer splittings were mostly 1.6 to 3 times too large."}, "notes": ["The gradients are for atoms at rest. Vzz is the tensor's principal value of largest size. A coupling is the size of eQVzz/h, for the isotope's tabulated quadrupole moment Q (Stone, IAEA, INDC(NDS)-0833, 2021). A site's number counts its element's sites in the structure's order.", "We haven't compared a gradient at Ac1 and Ac2 with measurement, so the known error doesn't cover it.", "The gradients are those of the magnetic state, whose order, uneven filling of the orbitals or slight distortion can give a site a gradient or an asymmetry that the structure's symmetry forbids. Where it makes a site's atoms differ, the largest is given. An NQR line leaves out the hyperfine field of that order, which would split it.", "The values leave out spin–orbit coupling.", "The remaining notes are on the crystal's structure and ground state.", "r²SCAN+rVV10 can choose the wrong magnetic order, or give one to a crystal that really has none."], "caution": "Some of these results are doubtful; see the notes after them.", "values": {"sites": {"Ac1": {"Vzz_1e21_V_per_m2": -2.65, "asymmetry": 0.36}, "Ac2": {"Vzz_1e21_V_per_m2": -8.19, "asymmetry": 0.94}, "Br1": {"Vzz_1e21_V_per_m2": -2.03, "asymmetry": 0.27, "Vzz_axis": "at 16° to its shortest bond (to Ac)", "isotope": "79Br", "quadrupole_coupling_size_MHz": 15.2, "highest_NQR_line_MHz": 7.67}, "Br2": {"Vzz_1e21_V_per_m2": -12.6, "asymmetry": 0.76, "Vzz_axis": "at 90° to its shortest bond (to Ac)", "isotope": "79Br", "quadrupole_coupling_size_MHz": 94.2, "highest_NQR_line_MHz": 51.4}, "Br3": {"Vzz_1e21_V_per_m2": -2.11, "asymmetry": 0.35, "Vzz_axis": "at 26° to its shortest bond (to Ac)", "isotope": "79Br", "quadrupole_coupling_size_MHz": 15.7, "highest_NQR_line_MHz": 8.03}, "Br4": {"Vzz_1e21_V_per_m2": 6.29, "asymmetry": 0.91, "Vzz_axis": "at 51° to its shortest bond (to Ac)", "isotope": "79Br", "quadrupole_coupling_size_MHz": 46.9, "highest_NQR_line_MHz": 26.5}, "Br5": {"Vzz_1e21_V_per_m2": -5.94, "asymmetry": 0.54, "Vzz_axis": "at 71° to its shortest bond (to Ac)", "isotope": "79Br", "quadrupole_coupling_size_MHz": 44.3, "highest_NQR_line_MHz": 23.2}}}, "structure": {"cell": {"a": 7.958, "b": 4.457, "c": 13.668, "beta": 92.27}, "sites": [["Ac", "2e", 0.0702, 0.25, 0.3382], ["Ac", "2e", 0.5708, 0.25, 0.8365], ["Br", "2e", 0.1528, 0.25, 0.1148], ["Br", "2e", 0.183, 0.25, 0.7325], ["Br", "2e", 0.4597, 0.25, 0.3264], ["Br", "2e", 0.6502, 0.25, 0.0693], ["Br", "2e", 0.8094, 0.25, 0.5102]], "relaxed_in": "r²SCAN+rVV10", "starting_structure": "a guess, made by putting other elements into another crystal's structure, and relaxing or resizing it with learned potentials"}, "ground_state": {"method": "r²SCAN+rVV10", "program": "dft", "energy_above_hull_meV_per_atom": 39, "magnetic_order": "ferromagnetic", "kind_of_order_is_decided_in_this_method": false}, "notes_on_the_results": {"notes": ["By Löwdin's projections, Br2's p orbital along the axis of Vzz holds 1.85 electrons, and the two across it 1.74 each on average; Br4's p orbital along the axis of Vzz holds 1.72 electrons, and the two across it 1.78 each on average; Br5's p orbital along the axis of Vzz holds 1.80 electrons, and the two across it 1.74 each on average. These counts move charge from anions to cations, so they compare only between sites with like neighbours, and to about 0.03 electron. In our tests an imbalance of under 0.2 electron followed the gradient poorly.", "Where the asymmetry is near 1, Vzz's sign and axis say little.", "The remaining notes are on the crystal's structure and ground state.", "The magnetic order is undecided, since a rougher run with opposed spins, which are slight within the atomic spheres, ended near or below parallel spins and wasn't followed up.", "Where a spin is spread over several atoms, as here, the gap in r²SCAN+rVV10 was typically about half of HSE06's in our tests."]}, "run_times": {"this_property": ["r²SCAN+rVV10 single point with electric field gradients (14 atoms, 100 k-points, spin-polarised): 60 s on 16 vCPUs (Intel Xeon).", "r²SCAN+rVV10 single point (14 atoms, 100 k-points, spin-polarised): 81 s on 16 vCPUs (Intel Xeon).", "Together these used 38 vCPU-minutes."]}}